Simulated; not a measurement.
{"title": "First ligand exchange, on β-Si₃N₄(0001) with 6.0 NH₂ and 6.0 NH per nm²: Hf(OtBu)₄ binds at N–H and loses OtBu as tBuOH", "sort": "first ligand exchange", "process": "Steps of this sort occur in a precursor's half-cycle of atomic layer deposition. These molecules and this surface are one of many combinations that were calculated for comparison, and need not be a working process.", "equation": "N–H* + Hf(OtBu)₄ → N–Hf(OtBu)₃* + tBuOH", "notation": "A star marks what is bound to the surface. OtBu is tert-butoxo.", "surface": "β-Si₃N₄(0001) with 6.0 NH₂ and 6.0 NH per nm²", "molecules": ["Hf(OtBu)₄, tetrakis(tert-butoxo)hafnium", "tBuOH, tert-butanol"], "series": [{"series": "on several surfaces: Hf(OtBu)₄ binds at X–H and loses OtBu as tBuOH", "what_changes": "the surface", "here": "β-Si₃N₄(0001) with 6.0 NH₂ and 6.0 NH per nm²"}, {"series": "on β-Si₃N₄(0001) with 6.0 NH₂ and 6.0 NH per nm²: M(OtBu)₄ binds at N–H and loses OtBu as tBuOH", "what_changes": "the central atom M", "here": "Hf"}, {"series": "on β-Si₃N₄(0001) with 6.0 NH₂ and 6.0 NH per nm²: HfL₄ binds at N–H and loses L as HL", "what_changes": "the ligand L", "here": "OtBu"}], "method": {"slab": "The slab was cut from the bulk crystal, with five atomic planes. Its lowest layers are held at the bulk's places, and their cut bonds are capped with H. Its top was annealed with the learned potential PET-MAD-S 1.6, and r²SCAN+rVV10 then chose among several forms. The cell has r²SCAN+rVV10's own lattice constants. The crystal's own narrow channels run straight through the slab, to its held back. For this record DFT relaxed all but the 60 held atoms of the slab's 159 (Si₄₅N₆₉H₄₅), in a periodic cell of 13.16 by 13.16 Å at 120° (1.50 nm²) that is 30 Å high.", "dft": "Plane-wave PAW DFT in our DFT code, with a cutoff of 540 eV (around which the plane waves fade out), the Γ point alone, Gaussian smearing of 0.01 eV and a dipole correction. Each gas is one molecule in a box, at the same cutoff. Structures were converged on r²SCAN+rVV10's own forces, to 0.03 eV/Å unless a doubt says otherwise, by our optimiser, in which a learned potential only chooses the next point. Each energy is then a single point with a search for lower electronic states, magnetic ones included. The values in HSE06-D3(BJ), rev-vdW-DF2, RPBE and ωB97M-V are such single points on r²SCAN+rVV10's structures, and not those methods' own minima or saddles. RPBE has no dispersion term, so can put a state that dispersion binds, as it does a large adsorbed molecule, far too high.", "search": "Paths were searched with the potential PET-MAD (PET-MAD-S 1.6, learned from r²SCAN without spin), with D3(BJ) added. From 18 choices of reacting atoms it relaxed 320 poses with the bonds half made, tried to climb from 34 of them to saddles, and drove the bonds from 20 other starts, and found 31 paths, repeats included. The choices were of these sorts: at an NH₂ bonded to one Si, with that group's own hydrogen; at an NH bonded to two Si, with that group's own hydrogen; at an NH₂ bonded to one Si, with the proton of a neighbour, an NH bonded to two Si; at an NH bonded to two Si, with the proton of a neighbour, an NH₂ bonded to one Si; at an NH bonded to two Si, with that group's own hydrogen, from a start that also touches an NH₂ bonded to one Si; at an NH₂ bonded to one Si, with that group's own hydrogen, from a start that also touches an NH bonded to two Si; at an NH₂ bonded to one Si, with that group's own hydrogen, from a start that also touches an NH₂ bonded to one Si. A second learned potential made 192 further searches for saddles and relaxed 200 poses of the adsorbed gas. 5 of the lowest paths were then tried in DFT. The record gives one that runs downhill from the gas if there is one, and otherwise the lowest, preferring those without side reactions. Each saddle has a negative curvature in DFT, and was followed down on both sides. A lower path, or another reaction altogether, may exist. Any barrier between the gas and the path's start wasn't searched for in DFT.", "zero_point_terms": "They are harmonic, from the vibrations of 10 atoms at and around the reacting bonds, with all the others held. Each is for r²SCAN+rVV10's own states, and needn't suit a method whose value is between others. None is given for a value whose free molecule isn't wholly among those atoms.", "warnings": "The optimiser's points go through the program's interface for dynamics, which can warn of a trajectory's energy whenever the search jumps to an unrelated structure. A real change of electronic state at a given structure shows against its single point, and is then listed as a doubt."}, "known_errors": ["This sort of step missed our check against measurements. Against 4 measured apparent activation energies, of silanes with silica's OH and of water with Al–CH₃, with zero-point terms added, r²SCAN+rVV10 was off by 0.27 eV on average (31% of their mean size), and too low in 2. On the same structures the error was 0.26 eV (30%) in HSE06-D3(BJ), 0.28 eV (33%) in rev-vdW-DF2, 0.48 eV (56%) in RPBE. Of 5 differences over 0.3 eV between those cases, r²SCAN+rVV10 had the right sign in 3, and was off by 0.45 eV (55%) on average. One reference was measured in supercritical CO₂, and one is our slope through two measured rates. No barrier of a metal precursor, or on a nitride, was checked. As a rough test of energies, one molecule's ligand exchanges in r²SCAN+rVV10 released this share of a whole cycle's measured heat, which includes the film's condensation: 72% for Al₂O₃.", "In 97 random steps of this kind, searched with one potential, a second search with twice the tries found a path more than 0.1 eV lower, or one with no barrier, in 16, where barriers averaged 0.9 eV. Three slower ones hadn't ended, and neither search can find a mechanism that wasn't among its routes.", "On our structures, mostly of non-metals, VASP's single points repeated 133 of r²SCAN+rVV10's barriers to 0.008 eV on average (1% of their mean size), and 159 reaction energies to 0.012 eV (1%). A finer k-mesh moved such values by under 0.01 eV on average (under 1%), and by 0.17 eV at most.", "Energies are electronic ones, extrapolated to no smearing, with no zero-point, thermal or entropy terms and no spin–orbit coupling. They hold for this slab and coverage, and the slab's size wasn't varied for this case."], "reacting_bonds": {"site_and_mechanism": "at an NH₂ bonded to one Si, with that group's own hydrogen", "bonds_to_form": ["H137–O179", "Hf160–N134"], "bonds_to_break": ["N134–H137"], "bonds_free_to_break_or_stay": ["Hf160–O179"]}, "outcome": "One saddle was found on the path.", "values": [{"quantity": "barrier", "definition": "The energy of the saddle less that of the adsorbed complex. The path itself starts 0.21 eV above the latter, and no barrier between those two was calculated.", "eV": {"r²SCAN+rVV10": 0.84, "HSE06-D3(BJ)": 0.89, "rev-vdW-DF2": 0.99, "RPBE": 2.16, "ωB97M-V": 0.83}, "agreement": "The slab's 4 methods with dispersion span 0.16 eV, or 19% of r²SCAN+rVV10's value.", "zero_point_term_to_add_eV": {"r²SCAN+rVV10": -0.13}}, {"quantity": "saddle's energy from the gas", "definition": "The energy of the saddle less that of the reactants apart. It's negative where the saddle lies below the gas's level.", "eV": {"r²SCAN+rVV10": -0.12, "HSE06-D3(BJ)": -0.11, "rev-vdW-DF2": 0.22, "RPBE": 3.06, "ωB97M-V": -0.22}, "agreement": "The slab's 4 methods with dispersion disagree on the sign, and span 0.44 eV, or 367% of r²SCAN+rVV10's value. RPBE, without dispersion, has the opposite sign to r²SCAN+rVV10."}, {"quantity": "reverse barrier", "definition": "The energy of the saddle less that of the path's end.", "eV": {"r²SCAN+rVV10": 0.37, "HSE06-D3(BJ)": 0.41, "rev-vdW-DF2": 0.38, "RPBE": 0.67, "ωB97M-V": 0.47}, "agreement": "The slab's 4 methods with dispersion span 0.10 eV, or 27% of r²SCAN+rVV10's value.", "zero_point_term_to_add_eV": {"r²SCAN+rVV10": -0.11}}, {"quantity": "largest rise", "definition": "Each method's own largest rise from one state to a later one, between the reactants and the products, among the states that it calculated. In r²SCAN+rVV10 it's from the adsorbed complex to the products apart.", "eV": {"r²SCAN+rVV10": 0.87, "HSE06-D3(BJ)": 0.89, "rev-vdW-DF2": 0.99, "RPBE": 3.06, "ωB97M-V": 0.88}, "agreement": "The slab's 4 methods with dispersion span 0.12 eV, or 14% of r²SCAN+rVV10's value."}, {"quantity": "adsorption energy", "definition": "The energy of the adsorbed complex less that of the reactants apart. It's negative where the gas binds, before it reacts. Only places near the reacting sites were searched.", "eV": {"r²SCAN+rVV10": -0.96, "HSE06-D3(BJ)": -1.0, "rev-vdW-DF2": -0.77, "RPBE": 0.91, "ωB97M-V": -1.05}, "agreement": "The slab's 4 methods with dispersion agree on the sign, and span 0.28 eV, or 29% of r²SCAN+rVV10's value. RPBE, without dispersion, has the opposite sign to r²SCAN+rVV10."}, {"quantity": "reaction energy", "definition": "The energy of the products apart less that of the reactants apart. It's negative where the step releases energy. The surface after was relaxed from this path's end, and may not be in its lowest form.", "eV": {"r²SCAN+rVV10": -0.09, "HSE06-D3(BJ)": -0.25, "rev-vdW-DF2": 0.05, "RPBE": 1.24, "ωB97M-V": -0.17}, "agreement": "The slab's 4 methods with dispersion disagree on the sign, and span 0.30 eV. RPBE, without dispersion, has the opposite sign to r²SCAN+rVV10."}, {"quantity": "reaction energy to the lowest product found", "definition": "The same equation's energy, to the lowest product of a separate search over sites and conformers, which a learned potential proposed and DFT relaxed. No path to that product was calculated. This case's series take this value. Its route or site, before it relaxed: at an NH₂ bonded to one Si, with that group's own hydrogen, from a start that also touches an NH bonded to two Si. In it N99 is bonded to H132, Si85 and Si72; N151 is bonded to H157, Si91 and Hf160; Hf160 is bonded to O165, O207, O193, N151 and N133. It's the lower of the two in r²SCAN+rVV10, but in RPBE the product of the plain reaction energy lies lower.", "eV": {"r²SCAN+rVV10": -0.16, "HSE06-D3(BJ)": -0.25, "rev-vdW-DF2": 0.05, "RPBE": 1.51, "ωB97M-V": -0.29}, "agreement": "The slab's 4 methods with dispersion disagree on the sign, and span 0.34 eV, or 212% of r²SCAN+rVV10's value. RPBE, without dispersion, has the opposite sign to r²SCAN+rVV10."}, {"quantity": "reaction energy before anything leaves", "definition": "The energy of the path's end less that of the reactants apart.", "eV": {"r²SCAN+rVV10": -0.49, "HSE06-D3(BJ)": -0.52, "rev-vdW-DF2": -0.16, "RPBE": 2.39, "ωB97M-V": -0.69}, "agreement": "The slab's 4 methods with dispersion agree on the sign, and span 0.53 eV, or 108% of r²SCAN+rVV10's value. RPBE, without dispersion, has the opposite sign to r²SCAN+rVV10."}, {"quantity": "desorption energy of what leaves", "definition": "The energy of the products apart less that of the path's end. It includes the surface's relaxation afterwards, and no barrier to it was searched for.", "eV": {"r²SCAN+rVV10": 0.4, "HSE06-D3(BJ)": 0.27, "rev-vdW-DF2": 0.21, "RPBE": -1.15, "ωB97M-V": 0.52}, "agreement": "The slab's 4 methods with dispersion agree on the sign, and span 0.31 eV, or 78% of r²SCAN+rVV10's value. RPBE, without dispersion, has the opposite sign to r²SCAN+rVV10."}], "rate_constants": {"about": "log₁₀ of rates in s⁻¹ over one saddle at one site, by harmonic transition-state theory. Each takes its method's energies, and r²SCAN+rVV10's quantum vibrations of the atoms that the zero-point terms cover, with those under 50 cm⁻¹ raised to that. The spread is that of the methods with dispersion. It isn't the whole error, since tunnelling, other paths, anharmonic motion and the other atoms' entropy are left out. None is given where a barrier is too low for the theory, or from a molecule that the method binds by under 3kT. They haven't been checked against measurements, and aren't rates of growth or etching.", "tables": [{"of": "From the adsorbed complex over the saddle. The molecule can desorb instead, so this doesn't rank gases by how readily they react.", "rates": [{"celsius": 100, "log10_per_second": {"r²SCAN+rVV10": 2.9, "HSE06-D3(BJ)": 2.3, "rev-vdW-DF2": 1.0, "RPBE": null, "ωB97M-V": 3.1}, "spread_in_decades": 2.1}, {"celsius": 200, "log10_per_second": {"r²SCAN+rVV10": 5.0, "HSE06-D3(BJ)": 4.5, "rev-vdW-DF2": 3.4, "RPBE": null, "ωB97M-V": 5.1}, "spread_in_decades": 1.7}, {"celsius": 300, "log10_per_second": {"r²SCAN+rVV10": 6.3, "HSE06-D3(BJ)": 5.9, "rev-vdW-DF2": 5.1, "RPBE": null, "ωB97M-V": 6.5}, "spread_in_decades": 1.4}, {"celsius": 400, "log10_per_second": {"r²SCAN+rVV10": 7.3, "HSE06-D3(BJ)": 6.9, "rev-vdW-DF2": 6.2, "RPBE": null, "ωB97M-V": 7.4}, "spread_in_decades": 1.2}]}, {"of": "Backwards from the path's end over the saddle. The molecule can desorb instead, so this doesn't rank gases by how readily they react.", "rates": [{"celsius": 100, "log10_per_second": {"r²SCAN+rVV10": 9.2, "HSE06-D3(BJ)": 8.7, "rev-vdW-DF2": 9.1, "RPBE": null, "ωB97M-V": 7.8}, "spread_in_decades": 1.4}, {"celsius": 200, "log10_per_second": {"r²SCAN+rVV10": 10.0, "HSE06-D3(BJ)": 9.5, "rev-vdW-DF2": 9.9, "RPBE": null, "ωB97M-V": 8.9}, "spread_in_decades": 1.1}, {"celsius": 300, "log10_per_second": {"r²SCAN+rVV10": 10.4, "HSE06-D3(BJ)": 10.1, "rev-vdW-DF2": 10.4, "RPBE": null, "ωB97M-V": 9.6}, "spread_in_decades": 0.8}, {"celsius": 400, "log10_per_second": {"r²SCAN+rVV10": 10.8, "HSE06-D3(BJ)": 10.5, "rev-vdW-DF2": 10.7, "RPBE": null, "ωB97M-V": 10.0}, "spread_in_decades": 0.8}]}]}, "states": {"about": "All of these are r²SCAN+rVV10's, unless a key names another method. An atom's number is its place in the cell, and a bonded neighbour is any atom within about 1.3 times the sum of the covalent radii, which at a saddle can be a mere contact. Energies count from the surface before the step, with any arriving gas far away. An imaginary wavenumber is from DFT's curvature along a direction that the optimiser's model gave, so its size is a lower limit. Stiff vibrations are the harmonic ones above 1300 cm⁻¹, of the atoms around the reacting bonds alone. A slab's gap and edges are those of the whole thin slab at its k-points, surface states and underside included, so they aren't the material's own. Where a molecule has no bound empty level, its LUMO is a state of its box. The dipole is the whole cell's, and is positive where its positive end is on top.", "in_order": [{"state": "the surface before the step", "is": "a minimum", "lengths_Å": {"N134–H137": 1.01}, "stiff_vibrations_per_cm": [1536, 3522, 3624], "bonded_neighbours_Å": {"N134": "H140 1.01, H137 1.01, Si86 1.73", "H137": "N134 1.01"}, "bader_charges_e": {"N134": -1.57, "H137": 0.36}, "gap_eV": {"r²SCAN+rVV10": 3.73, "HSE06-D3(BJ)": 4.21}, "band_edges_from_the_vacuum_eV": {"r²SCAN+rVV10": {"highest_filled": -4.25, "lowest_empty": -0.52}, "HSE06-D3(BJ)": {"highest_filled": -4.84, "lowest_empty": -0.63}}, "dipole_e_Å": 0.76}, {"state": "the arriving gas", "is": "a molecule of HfC₁₆H₃₆O₄", "lengths_Å": {"Hf160–O179": 1.92}, "bonded_neighbours_Å": {"Hf160": "O165 1.92, O193 1.92, O207 1.92, O179 1.92", "O179": "C176 1.41, Hf160 1.92"}, "bader_charges_e": {"Hf160": 2.64, "O179": -1.27}, "homo_lumo_gap_eV": {"r²SCAN+rVV10": 5.77, "HSE06-D3(BJ)": 6.29}}, {"state": "the adsorbed complex", "is": "a minimum off the path, the lowest that was found with the gas whole, which may lie at another site", "energy_eV": -0.96, "lengths_Å": {"Hf160–O179": 1.94, "O165–H155": 2.45, "O207–H137": 2.48}, "stiff_vibrations_per_cm": [1541, 3531, 3632], "bonded_neighbours_Å": {"H137": "N134 1.01", "H155": "N152 1.01", "Hf160": "O193 1.91, O179 1.94, O207 1.94, O165 1.94", "O165": "C162 1.43, Hf160 1.94", "O179": "C176 1.43, Hf160 1.94", "O207": "C204 1.43, Hf160 1.94"}, "bader_charges_e": {"H137": 0.39, "H155": 0.39, "Hf160": 2.62, "O165": -1.24, "O179": -1.24, "O207": -1.24, "sum over the atoms from the gas": -0.02}, "gap_eV": {"r²SCAN+rVV10": 3.28, "HSE06-D3(BJ)": 3.73}, "dipole_e_Å": 1.07}, {"state": "the path's start", "is": "a minimum", "energy_eV": -0.75, "lengths_Å": {"H137–O179": 2.39, "Hf160–N134": 2.34, "N134–H137": 1.02, "Hf160–O179": 2.01}}, {"state": "the saddle", "is": "a saddle", "energy_eV": -0.12, "lengths_Å": {"H137–O179": 1.19, "Hf160–N134": 2.26, "N134–H137": 1.35, "Hf160–O179": 2.26}, "angles_deg": {"N134–H137–O179": 147, "Hf160–O179–H137": 75, "H137–N134–Hf160": 73, "O179–Hf160–N134": 65}, "imaginary_wavenumber_per_cm": 1065, "stiff_vibrations_per_cm": [1379, 1749, 3411], "bonded_neighbours_Å": {"N134": "H140 1.02, H137 1.35, Si86 1.75, Hf160 2.26", "H137": "O179 1.19, N134 1.35, Hf160 2.26", "Hf160": "O193 1.92, O165 1.95, O207 1.96, O179 2.26, N134 2.26, H137 2.26", "O179": "H137 1.19, C176 1.44, Hf160 2.26"}, "bader_charges_e": {"N134": -1.76, "H137": 0.56, "Hf160": 2.65, "O179": -1.23}, "gap_eV": {"r²SCAN+rVV10": 3.69, "HSE06-D3(BJ)": 4.22}, "dipole_e_Å": 0.61}, {"state": "the path's end", "is": "a minimum", "energy_eV": -0.49, "lengths_Å": {"H137–O179": 0.97, "Hf160–N134": 2.08, "N134–H137": 2.81, "Hf160–O179": 2.51}, "stiff_vibrations_per_cm": [1336, 3389, 3712], "bonded_neighbours_Å": {"N134": "H140 1.02, Si86 1.73, Hf160 2.08", "H137": "O179 0.97", "Hf160": "O193 1.95, O207 1.97, O165 1.97, O179 2.51, N134 2.08", "O179": "H137 0.97, C176 1.47, Hf160 2.51"}, "bader_charges_e": {"N134": -1.81, "H137": 0.59, "Hf160": 2.63, "O179": -1.16}, "gap_eV": {"r²SCAN+rVV10": 3.57, "HSE06-D3(BJ)": 4.05}, "dipole_e_Å": 0.79}, {"state": "the surface after the step", "is": "a minimum", "lengths_Å": {"Hf160–N134": 2.04}, "stiff_vibrations_per_cm": [3386], "bonded_neighbours_Å": {"N134": "H140 1.02, Si86 1.72, Hf160 2.04", "Hf160": "O193 1.90, O207 1.94, O165 1.95, N134 2.04"}, "bader_charges_e": {"N134": -1.83, "Hf160": 2.59}, "gap_eV": {"r²SCAN+rVV10": 3.45, "HSE06-D3(BJ)": 3.9}, "band_edges_from_the_vacuum_eV": {"r²SCAN+rVV10": {"highest_filled": -4.06, "lowest_empty": -0.61}, "HSE06-D3(BJ)": {"highest_filled": -4.66, "lowest_empty": -0.76}}, "dipole_e_Å": 0.91}, {"state": "the leaving gas", "is": "a molecule of C₄H₁₀O", "lengths_Å": {"H137–O179": 0.96}, "stiff_vibrations_per_cm": [1331, 3797], "bonded_neighbours_Å": {"H137": "O179 0.96", "O179": "H137 0.96, C176 1.44"}, "bader_charges_e": {"H137": 0.55, "O179": -1.11}, "homo_lumo_gap_eV": {"r²SCAN+rVV10": 6.23, "HSE06-D3(BJ)": 6.82}}]}, "structures": {"about": "Positions in Å of the reacting groups and the atoms that hold them, with the vacuum along +z. The slab is periodic in its plane, so two bonded atoms may be printed a cell apart. The minima and saddles are r²SCAN+rVV10's.", "the path's start": "Si86 1.50 9.85 13.01; N134 1.77 9.02 14.58; H137 2.75 8.83 14.75; H140 1.35 8.09 14.50; Hf160 1.36 9.92 16.70; C161 2.07 14.14 17.01; C162 2.14 12.91 17.91; C163 1.37 13.17 19.21; C164 3.60 12.61 18.25; O165 1.56 11.82 17.22; H166 2.52 15.01 17.51; H167 2.62 13.96 16.08; H168 1.04 14.38 16.76; H169 0.32 13.39 19.00; H170 1.80 14.02 19.74; H171 1.42 12.29 19.86; H172 3.66 11.72 18.89; H173 4.05 13.45 18.78; H174 4.18 12.41 17.35; C175 4.12 8.64 18.91; C176 4.42 8.99 17.46; C177 4.60 7.70 16.65; C178 5.69 9.85 17.42; O179 3.35 9.72 16.90; H180 3.22 8.02 18.97; H181 4.96 8.10 19.36; H182 3.94 9.55 19.49; H183 5.41 7.08 17.04; H184 3.67 7.13 16.68; H185 4.83 7.93 15.60; H186 5.78 10.35 16.45; H187 5.64 10.63 18.18; H188 6.59 9.26 17.60; C189 -0.88 6.98 17.60; C190 0.49 7.14 18.25; C191 0.37 7.22 19.77; C192 1.38 5.95 17.86; O193 1.11 8.31 17.77; H194 -0.79 6.99 16.51; H195 -1.36 6.05 17.91; H196 -1.53 7.82 17.88; H197 -0.24 8.07 20.06; H198 1.35 7.34 20.22; H199 -0.09 6.31 20.17; H200 0.90 5.01 18.13; H201 1.56 5.97 16.78; H202 2.35 6.01 18.37; C203 -1.71 12.36 16.96; C204 -1.65 10.87 17.31; C205 -3.03 10.27 17.03; C206 -1.34 10.70 18.80; O207 -0.64 10.22 16.54; H208 -2.44 12.87 17.59; H209 -0.74 12.82 17.10; H210 -2.02 12.47 15.92; H211 -3.78 10.75 17.67; H212 -3.05 9.20 17.25; H213 -3.31 10.43 15.99; H214 -2.06 11.24 19.42; H215 -0.34 11.07 19.02; H216 -1.37 9.64 19.07", "the saddle": "Si86 1.50 9.83 13.07; N134 1.80 9.11 14.64; H137 2.89 9.26 15.43; H140 1.55 8.12 14.62; Hf160 1.10 10.01 16.60; C161 1.96 14.11 17.05; C162 2.08 12.90 17.98; C163 1.31 13.14 19.27; C164 3.55 12.67 18.30; O165 1.55 11.77 17.32; H166 2.37 15.00 17.53; H167 2.51 13.94 16.13; H168 0.91 14.31 16.80; H169 0.25 13.34 19.06; H170 1.72 14.00 19.81; H171 1.37 12.26 19.91; H172 3.67 11.83 18.99; H173 3.99 13.56 18.77; H174 4.11 12.45 17.39; C175 3.92 8.79 18.64; C176 4.36 9.01 17.19; C177 4.60 7.67 16.52; C178 5.61 9.90 17.21; O179 3.33 9.70 16.44; H180 3.10 8.08 18.70; H181 4.76 8.42 19.22; H182 3.58 9.73 19.08; H183 5.37 7.10 17.05; H184 3.68 7.08 16.53; H185 4.93 7.79 15.49; H186 5.78 10.37 16.24; H187 5.49 10.70 17.95; H188 6.49 9.32 17.49; C189 -0.97 7.07 17.54; C190 0.40 7.25 18.19; C191 0.28 7.33 19.70; C192 1.30 6.08 17.79; O193 1.00 8.44 17.71; H194 -0.88 7.06 16.45; H195 -1.44 6.14 17.86; H196 -1.62 7.91 17.81; H197 -0.34 8.18 19.99; H198 1.27 7.47 20.15; H199 -0.16 6.42 20.11; H200 0.83 5.12 18.04; H201 1.49 6.11 16.71; H202 2.26 6.13 18.30; C203 -1.86 12.47 16.93; C204 -1.86 10.99 17.28; C205 -3.22 10.40 16.94; C206 -1.58 10.79 18.77; O207 -0.83 10.33 16.54; H208 -2.60 13.00 17.55; H209 -0.88 12.91 17.12; H210 -2.12 12.61 15.88; H211 -4.00 10.91 17.50; H212 -3.27 9.34 17.20; H213 -3.43 10.51 15.87; H214 -2.32 11.33 19.38; H215 -0.59 11.16 19.03; H216 -1.64 9.73 19.03", "the path's end": "Si86 1.52 9.81 13.07; N134 1.96 9.07 14.57; H137 4.46 9.01 15.84; H140 1.81 8.06 14.51; Hf160 1.69 9.70 16.54; C161 2.47 13.88 17.07; C162 2.80 12.60 17.83; C163 2.14 12.63 19.21; C164 4.31 12.50 18.03; O165 2.34 11.48 17.09; H166 2.80 14.76 17.63; H167 2.96 13.90 16.09; H168 1.39 13.97 16.91; H169 1.06 12.79 19.12; H170 2.55 13.44 19.81; H171 2.31 11.69 19.73; H172 4.54 11.65 18.68; H173 4.70 13.40 18.50; H174 4.83 12.35 17.08; C175 4.38 8.55 19.02; C176 5.09 8.61 17.68; C177 5.42 7.21 17.18; C178 6.34 9.47 17.79; O179 4.15 9.22 16.73; H180 3.53 7.88 18.99; H181 5.08 8.23 19.79; H182 4.01 9.55 19.30; H183 6.04 6.68 17.90; H184 4.50 6.64 17.02; H185 5.95 7.25 16.23; H186 6.73 9.74 16.81; H187 6.13 10.39 18.33; H188 7.12 8.93 18.33; C189 -0.40 6.83 17.32; C190 0.98 6.88 17.97; C191 0.85 6.76 19.49; C192 1.86 5.75 17.44; O193 1.61 8.11 17.65; H194 -0.32 7.04 16.25; H195 -0.87 5.85 17.45; H196 -1.05 7.59 17.75; H197 0.26 7.59 19.89; H198 1.83 6.79 19.97; H199 0.36 5.83 19.76; H200 1.36 4.78 17.56; H201 2.08 5.91 16.39; H202 2.80 5.71 17.99; C203 -1.19 12.23 17.32; C204 -1.17 10.72 17.52; C205 -2.57 10.18 17.23; C206 -0.77 10.37 18.95; O207 -0.22 10.14 16.62; H208 -1.83 12.70 18.07; H209 -0.19 12.64 17.41; H210 -1.58 12.47 16.33; H211 -3.28 10.62 17.93; H212 -2.60 9.09 17.36; H213 -2.87 10.42 16.21; H214 -1.43 10.86 19.67; H215 0.25 10.68 19.16; H216 -0.84 9.29 19.11"}, "run_times": ["search for the step's paths with the learned potential PET-MAD and D3(BJ) (216 atoms): 18,456 s on 16 vCPUs (AMD EPYC).", "first guesses at the step's saddles with the learned potential PET-MAD and D3(BJ) (216 atoms): 1,214 s on 16 vCPUs (AMD EPYC).", "searches for saddles and their ends with a learned potential, and not DFT, 3 runs (216 atoms): 54 to 524 s each on one shared H100.", "turning groups about their bonds, with no energies: 8 s on 4 vCPUs (AMD EPYC).", "relaxations with a learned potential, and not DFT, 2 runs (201 to 216 atoms): 49 to 68 s each on one shared H100.", "checks of the proposed structures with the learned potential PET-MAD and D3(BJ), 2 runs (216 atoms): 195 to 2,932 s each on 8 vCPUs (AMD EPYC).", "r²SCAN+rVV10 relaxation in our DFT code, with the learned potential PET-MAD choosing the steps, 10 runs (159 to 216 atoms): 55 to 1,234 s each on 16 vCPUs (AMD EPYC, Intel Xeon).", "r²SCAN+rVV10 single point in our DFT code, with a search for lower electronic states, 13 runs (159 to 216 atoms): 107 to 577 s each on 16 vCPUs (AMD EPYC, Intel Xeon).", "r²SCAN+rVV10 relaxation of a molecule in our DFT code, with the learned potential PET-MAD choosing the steps (57 atoms): 217 s on 16 vCPUs (AMD EPYC).", "r²SCAN+rVV10 single point of a molecule in our DFT code, with a search for lower electronic states (57 atoms): 122 s on 16 vCPUs (AMD EPYC).", "r²SCAN+rVV10 search for saddles and their ends in our DFT code, with the learned potential PET-MAD choosing the steps (216 atoms): 1,378 s on 16 vCPUs (AMD EPYC).", "search for the lowest product with the learned potential PET-MAD and D3(BJ) (216 atoms): 1,259 s on 16 vCPUs (AMD EPYC).", "r²SCAN+rVV10 relaxation of a molecule in our DFT code, with the learned potential PET-MAD choosing the steps, 2 runs (15 atoms): 118 to 122 s each on 8 vCPUs (Intel Xeon).", "r²SCAN+rVV10 single point of a molecule in our DFT code, with a search for lower electronic states, 2 runs (15 atoms): 112 to 176 s each on 8 vCPUs (Intel Xeon).", "rev-vdW-DF2 single point in our DFT code, with a search for lower electronic states, 2 runs (159 to 201 atoms): 43 to 105 s each on 16 vCPUs (AMD EPYC, Intel Xeon 6975P-C).", "RPBE single point in our DFT code, with a search for lower electronic states, 2 runs (159 to 201 atoms): 31 to 51 s each on 16 vCPUs (AMD EPYC).", "HSE06-D3(BJ) single point in our DFT code, with a search for lower electronic states (201 atoms): 257 s on 16 vCPUs (AMD EPYC).", "ωB97M-V single point in our DFT code, with a search for lower electronic states (201 atoms): 796 s on 16 vCPUs (AMD EPYC).", "rev-vdW-DF2 single point of a molecule in our DFT code, with a search for lower electronic states (57 atoms): 53 s on 16 vCPUs (AMD EPYC).", "RPBE single point of a molecule in our DFT code, with a search for lower electronic states (57 atoms): 42 s on 16 vCPUs (AMD EPYC).", "HSE06-D3(BJ) single point of a molecule in our DFT code, with a search for lower electronic states (57 atoms): 18 s on one H200.", "ωB97M-V single point of a molecule in our DFT code, with a search for lower electronic states (57 atoms): 28 s on one H200.", "rev-vdW-DF2 single point of a molecule in our DFT code, with a search for lower electronic states (15 atoms): 153 s on 8 vCPUs (Intel Xeon).", "RPBE single point of a molecule in our DFT code, with a search for lower electronic states (15 atoms): 70 s on 8 vCPUs (Intel Xeon).", "HSE06-D3(BJ) single point of a molecule in our DFT code, with a search for lower electronic states (15 atoms): 278 s on 8 vCPUs (Intel Xeon).", "ωB97M-V single point of a molecule in our DFT code, with a search for lower electronic states (15 atoms): 499 s on 8 vCPUs (Intel Xeon).", "HSE06-D3(BJ) single point in our DFT code, with a search for lower electronic states (159 atoms): 17 s on one H100.", "ωB97M-V single point in our DFT code, with a search for lower electronic states (159 atoms): 26 s on one H200.", "rev-vdW-DF2 single points on 4 structures in our DFT code, with a search for lower electronic states (216 atoms): 458 s on 16 vCPUs (Intel Xeon).", "RPBE single points on 4 structures in our DFT code, with a search for lower electronic states (216 atoms): 285 s on 16 vCPUs (Intel Xeon).", "HSE06-D3(BJ) single points on 4 structures in our DFT code, with a search for lower electronic states (216 atoms): 1,549 s on 16 vCPUs (Intel Xeon).", "a run of our DFT code that needed more memory (201 atoms): 2,754 s on 16 vCPUs (Intel Xeon).", "ωB97M-V single points on 4 structures in our DFT code, with a search for lower electronic states (216 atoms): 3,462 s on 32 vCPUs (AMD EPYC).", "r²SCAN+rVV10 force constants by finite differences in our DFT code, 6 runs (57 to 216 atoms): 237 to 3,845 s each on 16 vCPUs (AMD EPYC, Intel Xeon).", "r²SCAN+rVV10 force constants by finite differences in our DFT code (15 atoms): 557 s on 8 vCPUs (Intel Xeon)."]}